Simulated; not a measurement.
{"formula": "HoYAg2Te4", "space_group": "Cmm2", "property": "refractive index and optical absorption", "method": {"name": "r²SCAN+rVV10 by independent particles, moved to HSE06's gap, without excitons, local fields, phonons or spin–orbit coupling", "program": "our DFT code", "known_error": "We have no test with 4f electrons held in the core, and in our tests on 54 other crystals with direct gaps over 1.2 eV, it missed the refractive index measured below the gap by 3% on average."}, "notes": ["If p, d or f levels of Te form a band edge, spin–orbit coupling mixes them, which can brighten a weak or forbidden transition, though not one that parity forbids, and can shrink the spread between polarisations. The 4f electrons of Ho are held in the core, so every transition from or to them is missing, and the real crystal can absorb light below these onsets.", "The onsets share the error of HSE06's gap. In our tests on 80 compounds of Cu or Ag, HSE06 missed the measured gap by 0.35 eV on average, and was usually too narrow.", "Coordinates of k are in the reciprocal axes of the conventional cell.", "The remaining notes are on the crystal's structure and ground state.", "Ho is calculated as trivalent, with its 4f electrons held in the core, so their moment and levels are left out. Its PAW file is pslibrary's, regenerated with an added f projector that was set by agreement with VASP.", "r²SCAN+rVV10 puts Cu's and Ag's filled d levels too high, so such a compound's gap is typically 0.6 to 1.1 eV too narrow, and can close.", "The ground state's values with spin–orbit coupling are our DFT code's without it, plus the changes that VASP finds in r²SCAN, since our DFT code can't add it with our PAW files that hold 4f electrons in the core."], "caution": "Some of these results are doubtful; see the notes after them.", "values": {"refractive_index_at_long_wavelengths": 3.07, "electronic_permittivity": 9.4, "refractive_index_at_589_nm": 3.73, "refractive_index_at_589_nm_by_polarisation": {"along a": 3.76, "along b": 3.75, "along c": 3.68}, "birefringence_at_long_wavelengths": 0.092, "birefringence_at_589_nm": 0.071, "abbe_number": null, "onset_of_direct_absorption_at_1_per_μm_eV": 1.95, "onset_above_band_gap_eV": 0.52, "onset_of_direct_absorption_at_10_per_μm_eV": 2.54, "direct_absorption_at_589_nm_per_μm": 2.6, "efficiency_of_an_ideal_solar_cell_0.5_μm_thick_by_direct_absorption_percent": 18.8}, "structure": {"cell": {"a": 10.029, "b": 10.031, "c": 4.619}, "sites": [["Ag", "4c", 0.25, 0.25, 0], ["Ho", "2a", 0, 0, 0.1978], ["Y", "2b", 0, 0.5, 0.802], ["Te", "4d", 0.2016, 0, 0.7119], ["Te", "4e", 0, 0.2963, 0.2898]], "relaxed_in": "r²SCAN+rVV10", "starting_structure": "a calculated one from the Open Quantum Materials Database"}, "ground_state": {"method": "r²SCAN+rVV10", "program": "our DFT code", "energy_above_hull_meV_per_atom": 1, "magnetic_order_without_4f_moments": "none"}, "notes_on_the_results": {"notes": ["Every transition is moved up by 0.39 eV, which makes the least direct gap 1.48 eV, as in HSE06. The band gap in HSE06 is 1.43 eV, and without phonons nothing is absorbed between the two.", "The transition across r²SCAN+rVV10's least direct gap, at a point near k = (0, 0, 0.04), is forbidden or nearly so: its Kane energy 2|p|²/m is under 0.01 eV. The first transition at that point whose mean Kane energy is 1 eV or more lies 0.52 eV higher.", "Direct absorption that is under 1 per μm, but can still matter in a thick piece, begins at the least direct gap of 1.48 eV.", "Some polarisation reaches 1 per μm at 1.84 eV, and at 2.13 eV all of them do, a spread of 0.29 eV. By axis, it is first reached at 2.13 eV along a, 2.08 eV along b and 1.84 eV along c.", "Up to 8 eV, the mean ε₂, smoothed by 0.1 eV, has peaks of 14 at 2.8 eV and 13 at 3.5 eV.", "Light of 589 nm lies above the direct gap, so the index there is the real part of a complex one, which we haven't tested and which can change fast with the wavelength. The mean index rises by 1.4075 from 656 to 486 nm, for an Abbe number of 1.9, which doesn't count, since the crystal absorbs at or near those wavelengths.", "Sunlight (AM1.5G) offers 31.7 mA/cm² above the band gap of 1.43 eV, of which a film 500 nm thick on a mirror, with no reflection at its front, absorbs 18.3. With only the radiative loss of a perfect absorber with that gap, a film's efficiency would be 18.8%.", "Spin–orbit coupling, which is left out, narrows the least direct gap by an estimated 0.05 eV, and may move the onsets by as much."]}, "run_times": {"this_property": ["Our DFT code, HSE06 single point with band energies (8 atoms, 64 k-points, bands at 2 k-points): 96 s on 16 vCPUs (Intel Xeon).", "Our DFT code, r²SCAN+rVV10 single point with independent-particle optics (8 atoms, 64 k-points, 114 bands, k·p interpolation between the k-points): 62 s on 4 vCPUs (Intel Xeon).", "Our DFT code, r²SCAN+rVV10 single point with independent-particle optics (8 atoms, 64 k-points, 1 k-point for the optics, 24 empty bands): 80 s on 4 vCPUs (Intel Xeon).", "Together these used 35 vCPU-minutes."]}}